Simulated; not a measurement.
{"formula": "CaScO(BO3)", "space_group": "Pnma", "property": "barrier to an ion's migration", "of": {"ion": "Ca", "charge": 2, "mechanism": "vacancy", "path": "the easiest"}, "method": {"name": "HSE06 in a supercell, on paths from nudged elastic bands in the learned potential PET-MAD", "program": "The DFT code, with UPET 0.3.1 and ASE 3.30 for the paths", "known_error": "In our tests on 21 barriers of charged defects in insulators, nearly all of them vacancies, HSE06 missed the measured one by 0.16 eV on average and was too low in 17, where r²SCAN missed by 0.13 eV."}, "notes": ["The barrier is the least energy, above the lowest form of one isolated vacancy, at which the hops that were found join into an endless path. The energy to make the vacancy, its binding to other defects, and zero-point motion are left out.", "The supercell has 84 atoms and repeats every 9.4 Å, with the crystal's lattice held. The vacancy is made by removing Ca²⁺, against a uniform background charge, so no polaron goes with it. The lattice is r²SCAN's, and HSE06's own could give another barrier. The potential has no notion of charge, so its own energies may be those of another charge.", "The potential's own figures come from structures that the learned potential PET-MAD relaxed and DFT didn't. The potential was trained on r²SCAN, and has no notion of charge.", "HSE06 samples the supercell's whole zone with one special k-point.", "The search follows a limited number of forms and hops, and can miss a lower path.", "Fixed settings of the search for hops, unless a run says otherwise: BFGS relaxes the defect's forms to 0.015 eV/Å or for 150 steps, whichever comes first. Each hop is first relaxed halfway along, in up to 5 of the roomiest ways past the atoms in between. Only hops that may bear on a barrier, and a few more, get a band, by one of those ways. Another way gets one only if its middle lies below that band's top, so a lower way can be missed. A band starts with 5 to 9 images between its ends, and has springs of 1 eV/Å² and the improved tangent. FIRE moves it to 0.3 eV/Å or for 25 steps, and then, with its top image climbing and looser limits for the others, to 0.04 eV/Å or for 80 steps. A band that passes a resting place is split there. A top image that hasn't settled is then moved on its own, by BFGS. A hop is given up if its ends relax to other places, if over 0.12 eV/Å is left on its top image, or if an atom jumps over 2.2 Å between images. In a larger cell BFGS relaxes each form and saddle to 0.01 eV/Å or for 110 steps, with a saddle kept from moving along its unstable mode, or along its band if none is found. It counts as lost there if its fastest atom's distance to one of its 4 nearest neighbours changes by over 0.3 Å. Any band still running 120 minutes into the search is stopped, and so is any relaxation at 180 minutes.", "Fixed settings of the denser bands in PET-MAD: up to 12 hops that still have no saddle, and may decide the easiest path or the barrier that was asked for, get such bands from two starts, and keep the lower. Those have 7 to 35 images between their ends, whatever number the run has set, and springs of 5 eV/Å². FIRE moves them whole for up to 250 steps, and only then do their top images climb, by BFGS. They are given up 220 minutes into the search, and in this potential the search's other two limits on time are 180 minutes longer than usual.", "The remaining notes are on the crystal's structure and ground state.", "The gap in r²SCAN is typically 20 to 30% too narrow, by our tests."], "caution": "Some of these results are doubtful; see the notes after them.", "structure": {"cell": {"a": 10.273, "b": 3.349, "c": 9.386}, "sites": [["Ca", "4c", 0.089, 0.25, 0.1563], ["Sc", "4c", 0.1085, 0.25, 0.5733], ["B", "4c", 0.1967, 0.25, 0.8649], ["O", "4c", 0.0028, 0.25, 0.3839], ["O", "4c", 0.0636, 0.25, 0.8751], ["O", "4c", 0.2577, 0.25, 0.7339], ["O", "4c", 0.2682, 0.25, 0.9897]], "relaxed_in": "r²SCAN", "starting_structure": "a measured one from the Crystallography Open Database"}, "values": {"barrier_eV": 1.41, "path_crosses_the_crystal": "along b", "hops_calculated_in_DFT": [{"between": "two Ca sites", "length_Å": 3.35, "direction": "along b", "saddle_above_the_lowest_form_eV": 1.41}, {"between": "two Ca sites", "length_Å": 3.84, "saddle_above_the_lowest_form_eV": 1.63}], "neighbours_of_the_moving_ion": {"at_the_limiting_saddle": "2 O at 2.10 to 2.20 Å, 4 more O at 2.47 to 2.56 Å and 2 B at 2.84 Å", "nearest_other_atom_there": "Sc at 3.04 Å", "nearest_O_there_had_they_not_moved": "1.75 to 1.91 Å", "nearest_O_when_it_is_on_its_lattice_site": "7 at 2.31 to 2.65 Å"}, "by_the_learned_potential_alone": {"barrier_without_size_correction_eV": 1.55, "energies_along_the_limiting_hop_without_size_correction_eV": [0.0, 0.39, 1.23, 1.55, 1.24, 0.39, 0.0], "limiting_hop_bows_by_Å": 0.5}}, "ground_state": {"method": "r²SCAN", "program": "dft", "energy_above_hull_meV_per_atom": 0, "magnetic_order": "none"}, "notes_on_the_results": {"notes": ["The barrier isn't corrected for the strain between the defect and its periodic copies, which is often worth 0.1 eV. The potential's correction, from a cell of 168 atoms (13.8 Å), wasn't applied, since not every form and saddle could be followed into that cell. By a sum over point charges, the charge's interaction with its copies makes the barrier too high by about 0.8 eV divided by the static permittivity, which wasn't calculated.", "For comparison, r²SCAN by the DFT code puts the limiting saddle 1.47 eV above the same form of the vacancy, in the same supercell, where HSE06 has 1.41.", "On the vacancy as r²SCAN had relaxed it, HSE06 found forces of 0.14 eV/Å (rms), and took 1 step, which moved atoms by up to 0.04 Å. On the saddle as r²SCAN had relaxed it, HSE06 found forces of 0.14 eV/Å (rms), and took 3 steps, which moved atoms by up to 0.05 Å.", "The estimated force constants at the limiting saddle (the potential's, updated by DFT's forces) had a second negative curvature, so it was pushed along that mode and relaxed again in the semilocal functional. That moved the hopping Ca by 0.11 Å and other atoms by up to 0.38 Å, and lowered it by 0.10 eV, and HSE06 started from there. The path down from the new saddle wasn't followed, and any size correction is that of the potential's own saddle.", "The defect's lowest form was pushed along its own softest mode and relaxed to the same limit, in the semilocal functional, which didn't lower it, so it was left as it was.", "Of 4 candidate hops, the potential has a finished band for each. With no correction for the cell's size, it has the limiting hop's top at 1.55 eV. The lowest hops that this calculation left to the potential are one of 5.43 Å in the ac plane, with its top at 4.60 eV; one of 5.98 Å, at 5.25 eV.", "HSE06's barrier was sought only for the easiest path. In the semilocal functional, the easiest path takes 1.47 eV, and joining hops into one network in all three directions takes 4.09 eV with a size correction, by a calculation that rests partly on structures which only the potential relaxed.", "In the supercell the potential has 1.55 eV for the saddle that limits its own easiest path, and on the same structures, with no atom moved, a second potential, PET-OMat, has 1.52 eV.", "Fixed settings of DFT's correction of a hop: it takes up to 10 quasi-Newton steps, which start from the potential's force constants and move no atom over 0.2 Å. They end once the next is predicted to change the energy by under 0.02 eV, or 0.06 after the last that is allowed, and that change is added. A saddle whose first forces reach 0.15 eV/Å (rms) is also tested by a step off it, if any step is left. HSE06 takes its own such steps after the semilocal functional's, from that one's geometry and force constants wherever it has settled the cell. If a saddle's estimated force constants, after its steps in the semilocal functional, have a curvature under −0.1 eV/Å² besides the hop's own, the atoms are pushed along that mode, by 0.15 Å, and again along the softest sideways mode for as long as its estimated curvature is negative, and relaxed for up to 15 more steps, until the next is predicted to change the energy by under 0.005 eV. The new saddle is kept if it converges with much the same unstable mode and moments, hasn't slid along the hop, and lies over 0.015 eV lower. If one is kept, the defect's lowest form is pushed along its softest mode and relaxed likewise, and is also replaced if it ends that much lower."]}, "run_times": {"this_property": ["HSE06 single point, 7 runs: from 13 s (28 atoms, 12 k-points) to 43 s (83 atoms, 1 k-point, charged cell) on 16 vCPUs (AMD EPYC), summing to 4.2 min.", "r²SCAN single point, 7 runs: from 10 s (28 atoms, 12 k-points) to 24 s (83 atoms, 1 k-point, charged cell) on 4 vCPUs (AMD EPYC), summing to 2.2 min.", "The learned potential PET-MAD, relaxations and nudged elastic bands for a vacancy's hops, then single points of the smaller cell in PET-OMat (83 atoms, at least 4 paths, minima and saddles relaxed again with 167 atoms): 11 min on 16 vCPUs (AMD EPYC).", "The learned potential PET-MAD, finite-difference Hessian to precondition DFT's steps, 3 runs (83 atoms): 71 to 90 s each on 4 vCPUs (AMD EPYC), summing to 4.0 min.", "r²SCAN single point, 12 runs (83 atoms, 1 k-point, charged cell): 16 to 61 s each on 4 vCPUs (Intel Xeon), summing to 5.7 min.", "HSE06 single point, 5 runs (83 atoms, 1 k-point, charged cell): 35 s to 5.0 min each on 16 vCPUs (Intel Xeon), summing to 8.2 min.", "Together these used 7.0 vCPU-hours."]}}